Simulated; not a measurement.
{"formula": "AlOF", "space_group": "Pnma", "property": "Bader charges", "method": {"name": "r²SCAN, with Bader's analysis of the density", "program": "our DFT code", "known_error": "In our tests on over 100 crystals, our DFT code's and VASP's mean charges of an element differed by 0.01 e in the median, and by about 0.3 e at most, in perchlorates, where our DFT code's match a calculation with all the electrons."}, "notes": ["A Bader charge is not an oxidation state: in a salt it's usually smaller, and in an alloy it also counts how the atoms share the space.", "Our own script averages the atoms' charges, and gives any maximum of the density on a bond between two like atoms of a non-metal or metalloid to those atoms.", "The remaining notes are on the crystal's structure and ground state.", "The gap in r²SCAN is typically 20 to 30% too narrow, by our tests."], "values": {"mean_charges_e": {"Al": 2.6, "O": -1.69, "F": -0.91}, "mean_basin_volumes_Å3": {"Al": 3.3, "O": 14.6, "F": 12.9}}, "structure": {"cell": {"a": 8.994, "b": 8.518, "c": 4.834}, "sites": [["Al", "4c", 0.0735, 0.25, 0.1205], ["Al", "8d", 0.1329, 0.573, 0.4397], ["O", "4c", 0.2644, 0.25, 0.0423], ["O", "8d", 0.0155, 0.0849, 0.3013], ["F", "4c", 0.4781, 0.25, 0.7034], ["F", "8d", 0.2472, 0.5588, 0.1272]], "relaxed_in": "r²SCAN", "starting_structure": "a calculated one from the Materials Project"}, "ground_state": {"method": "r²SCAN", "program": "our DFT code", "energy_above_hull_meV_per_atom": 35, "magnetic_order": "none"}, "run_times": {"this_property": ["Our DFT code, r²SCAN single point with Bader charges (36 atoms, 108 k-points): 11 s on 16 vCPUs (AMD EPYC)."]}}